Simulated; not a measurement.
{"fragment": "BH2", "formula": "BH2", "covered_by": "acac*, 2 in the cell, or 1.3 a nm²", "abbreviations": {"acac": "acetylacetonate, C5H7O2"}, "face": "Rh(111)", "about": "Part of a network of reactions for the thermal atomic layer deposition of Rh on itself. The slab was cut from the crystal at rev-vdW-DF2's lattice (a = 3.811 Å), and is 6.6 Å thick, with its lowest 50% of atoms held. In rev-vdW-DF2's tests of this slab with Cl, CO and an adatom, a finer k-mesh than the energies' moved an energy of adsorption by up to 0.01 eV (0.6%), a wider cell (where the site was the same) by 0.04 eV (2.1%), and more held layers by 0.06 eV (3.0%), where the percentages are of those energies' mean size. The clean slab has no moment in rev-vdW-DF2, but r²SCAN+rVV10 has a magnetic state that is 3 meV an atom lower, which isn't used.", "method": "Plane-wave PAW DFT in our DFT code. rev-vdW-DF2 made the structures and vibrations, from starts that learned potentials proposed, and r²SCAN+rVV10, optB88-vdW and RPBE are single points on those structures. optB88-vdW is close kin to rev-vdW-DF2, so their agreement shows little. RPBE has no dispersion, so it binds large fragments too weakly, to the slab and to each other. A star marks what is adsorbed. Energies are electronic, with no zero-point energy unless they say so. PET-MAD ran with D3 dispersion. The slab is Rh100, with its lowest 50 atoms held, in a cell of 1.57 nm² by 25 Å, with a dipole correction. Its k-mesh is 2×2 shifted for structures and 3×3 for energies, which are extrapolated from a Gaussian smearing of 0.2 eV. Each energy had a search for lower electronic states. rev-vdW-DF2's also tested for a magnet, and the other methods have spin only where it found one. In a bond or a structure the slab's atoms are marked (s) and the layer's (l), and z is from the slab's highest atom under the layer alone. Atoms count as bonded within 1.22 times the sum of their covalent radii plus 0.1 Å, and hollows of different stacking aren't told apart. Wavenumbers are with the slab held still, so by the reduced mass the stretch of a bond to one of its atoms is too low, by up to about half where that atom is much the lighter. The layer is held still too, so the stretch of a heavy atom's bond to one of its light atoms can be several times too low. The layer's copies are spectators, and whatever the equation names is added to them. Every structure has that same count, which stay whole on the slab but are arranged anew, and its energy is taken against the layer alone, as its own search arranged it, which needn't be the lowest way. What is added can squeeze the spectators into the rest of a small cell, which can cost more than on a wide face at this coverage. Only a metal atom that is added, bare or in a complex, may bond to spectators, and not if one of its ligands is their like. Any other bond to one counts as another species, and so as another step. Whether such a layer would form, or last at a process's temperature, isn't tested here.", "the_layer_alone_in_rev-vdW-DF2": {"copies_by_their_bonds": {"C to 1 Rh (×3); O to 1 Rh; O to 2 Rh": 2}}, "known_errors": ["Against 9 binding energies of H, O and small molecules on Ru, Rh and Ir, derived from measurements, the mean absolute error was 0.33 eV (29% of the mean size) in rev-vdW-DF2, 0.49 (43%) in r²SCAN+rVV10, 0.33 (29%) in optB88-vdW and 0.29 (25%) in RPBE. In rev-vdW-DF2, all of them were too strong. RPBE's error is mostly that of NH₃ and two alkanes, which it binds too weakly or not at all. In rev-vdW-DF2, 7 differences between them of over 0.2 eV (0.61 on average) were 25% off, and 100% had the right sign. So rev-vdW-DF2 missed our pass mark (0.2 eV and 25%, with differences under 50% off and 85% right in sign). Trends between faces are barely tested. No measured case had a halogen, a precursor or a large ligand, or was on Mo or a compound.", "That check is of clean faces. Among spectators only two values were checked, water's binding among O on Ru and CO's barrier to burning among O on Rh (with 0.44 of a layer, against the measured 0.5), and the mean absolute error was 0.18 eV (20% of the mean size) in rev-vdW-DF2, 0.33 (37%) in r²SCAN+rVV10, 0.18 (21%) in optB88-vdW and 0.27 (30%) in RPBE. These are too few for a pass.", "A lower arrangement may exist. A fragment that is no step's reactant has seldom had such a start.", "Of 161 random states and tops on covered faces, a search twice as long from another seed found one lower by over 0.1 eV for 29 (18%), by 1.12 eV at most, and only a higher one for 25. It found one for 1 of the 2 that had none.", "In 14 random cases with no spin in the narrower cells, VASP's r²SCAN+rVV10 gave the saddles' heights over their two ends within 0.008 eV of this program's on average (1.0% of their mean size), and 0.04 eV at worst."], "search": "The learned potential PET-MAD relaxed 73 starts, and then 32 changes to the lowest. Some were set aside, as it broke up (25 starts); it bonded to a spectator (4 starts); a spectator broke up (4 starts). Another learned potential relaxed the lowest again. DFT relaxed 4 of the proposed structures.", "reaction": "BH3(g) → BH2* + 0.5 H2(g)", "its_energy_eV": {"covered": {"rev-vdW-DF2": -2.3, "r²SCAN+rVV10": -2.53, "optB88-vdW": -2.13, "RPBE": -1.79, "range": "0.74 eV, 34% of their mean size (0.40 eV without RPBE)", "signs": "agree"}, "clean": {"rev-vdW-DF2": -2.29, "r²SCAN+rVV10": -2.53, "optB88-vdW": -2.11, "RPBE": -1.83}}, "rise_from_the_clean_face_eV": {"rev-vdW-DF2": -0.01, "r²SCAN+rVV10": 0.0, "optB88-vdW": -0.02, "RPBE": 0.04, "range": "0.06 eV, of values near zero (0.02 eV without RPBE)", "signs": "too near zero to tell"}, "in_rev-vdW-DF2": {"bonded": "B to 3 Rh; H to 1 Rh", "bonded_on_the_clean_face": "B to 3 Rh; H to 1 Rh", "bonds_to_the_slab_Å": {"B1–Rh(s)": [2.09, 2.1, 2.13], "H2–Rh(s)": [1.63]}, "own_bonds_Å": {"B1–H3": 1.21}, "bader_charge_e": 0.12, "bader_charges_e": {"B1": 0.82, "H2": -0.15, "H3": -0.55}, "work_function_eV": {"the_layer_alone": 4.63, "with_it": 4.63}, "wavenumbers_cm-1": "299 313 382 463 540 609 849 1864 2499", "to_the_nearest_spectators_Å": ["B1–O(l) 3.19", "B1–H(l) 3.33"], "structure_Å": "B1 0.00 0.00 1.29; H2 1.28 -0.80 1.53; H3 -0.25 0.21 2.45; Rh(s) -1.44 -0.84 -0.04; Rh(s) -0.06 1.54 -0.13; Rh(s) 1.31 -0.85 -0.10; O(l) -2.96 -1.16 1.57; H(l) 2.49 1.85 2.50"}, "notes": ["Some of the clean face's values are from a cell of another width."], "run_times": ["a search for a fragment's layers with the learned potential PET-MAD (226 atoms): 5,466 s on 16 vCPUs (AMD EPYC).", "anneals by molecular dynamics, and relaxations with a learned potential, and not DFT (128 atoms): 128 s on one shared H100.", "relaxations with a learned potential, and not DFT, 2 runs (128 to 131 atoms): 2 s each on one shared H100.", "rev-vdW-DF2 relaxation of a slab in our DFT code, 8 runs (128 to 131 atoms): 183 to 573 s each on 16 vCPUs (AMD EPYC, Intel Xeon).", "rev-vdW-DF2 single point on a slab in our DFT code, with a search for lower electronic states, 4 runs (128 to 131 atoms): 55 to 1,359 s each on 16 vCPUs (AMD EPYC).", "a search for a fragment's poses with the learned potential PET-MAD (103 atoms): 155 s on 16 vCPUs (AMD EPYC).", "a search for a fragment's poses among spectators with the learned potential PET-MAD (131 atoms): 1,029 s on 16 vCPUs (Intel Xeon).", "r²SCAN+rVV10 single point on a slab in our DFT code, with a search for lower electronic states, 2 runs (128 to 131 atoms): 434 to 1,677 s each on 16 vCPUs (AMD EPYC, Intel Xeon).", "optB88-vdW single point on a slab in our DFT code, with a search for lower electronic states, 2 runs (128 to 131 atoms): 114 to 456 s each on 16 vCPUs (AMD EPYC, Intel Xeon).", "RPBE single point on a slab in our DFT code, with a search for lower electronic states, 2 runs (128 to 131 atoms): 96 to 445 s each on 16 vCPUs (AMD EPYC, Intel Xeon).", "rev-vdW-DF2 force constants of an adsorbate by finite differences in our DFT code (131 atoms): 874 s on 16 vCPUs (AMD EPYC)."]}